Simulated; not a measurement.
{"material": "amorphous SiO₂/largely crystalline HfO₂ with an oxide layer of 75% Te and 25% Sr", "family": "dipole layers between amorphous silica and largely crystalline hafnia", "design": {"dopant": "Sr", "codopant": "Te", "share": 75}, "added_cations_1e14_per_cm2": {"Sr": 1.81, "Te": 5.44}, "method": "Learned potentials made this structure. NEP89 quenched the two films, and PET-MAD relaxed them, and then, with every mass set to 25 u, melted the middle of the stack at 5000 K, held it at 3200 K for 4.5 ps, cooled it to 1400 K in 9 ps and then to 100 K, and relaxed it. r²SCAN at 500 eV (PAW, Γ point, dipole correction) then relaxed it for up to 12 steps, towards 0.12 eV/Å. Atoms tagged 0 stayed where the potentials put them, and those tagged 2 moved as one body. The undoped stacks' and crystalline oxides' values were calculated beforehand in the DFT code, with the same PAW files. A threshold shift is the vacuum step of a blank, which is the same stack with a layer of HfO₂, less this stack's.", "check_against_measurements": "This method missed its check: for six elements, differences between mean shifts were 0.32 V off, where 0.25 was allowed and predicting no change gives 0.44. That supports a large change's direction, and not its size. The other quantities are unchecked. Measured with Sr alone, in other stacks: the most negative of five caps of unknown dose (Kirsch et al., Applied Physics Letters, 2008), whose shifts were 0.25 to 0.6 V in size (Sivasubramani et al., VLSI Symposium 2007). No measured shift was compared for Te.", "limits": "There is no silicon channel, gate metal or fixed charge, and the layer was put at the interface by hand. The potentials have no explicit long-range electrostatics. PET-MAD's energies favour large dipoles more than r²SCAN's do, so it probably exaggerates differences between layers. The slab's free faces can set its gap. The melt's height is fixed by an assumed volume for each oxide, which the added thickness mostly repeats.", "note": "This is one small glass. Its step scatters from glass to glass by 0.6 to 1.2 V, depending on the layer, so only the mean of many is a prediction. A state's shares are as the DFT code divides it among the atoms, and another division would give other shares.", "zero_of_the_shifts": "The blank only adds HfO₂ to HfO₂, which should shift nothing, yet its vacuum step lies 0.26 ± 0.05 V from that of the stack with no layer, for an unknown cause. So the zero of these shifts is unsure by about that much, and those from the blank were mostly more negative than the measured ones.", "threshold_shift_of_all_cells_V": {"mean": -0.873, "standard_error": 0.079, "cells": 127, "mean_from_the_stack_with_no_layer": -0.61}, "r2SCAN": {"vacuum_step_hafnia_less_silica_eV": -1.356, "slab_gap_eV": 0.83, "highest_filled_state_shares": {"O": 0.93, "Si": 0.07, "Hf": 0.0, "Te": 0.0, "Sr": 0.0}, "lowest_empty_state_shares": {"O": 0.4, "Si": 0.03, "Hf": 0.0, "Te": 0.56, "Sr": 0.0}, "threshold_shift_V": 0.302, "largest_force_left_eV_per_angstrom": 0.061, "dopants": {"Sr": {"effective_coordination_number": 6.41, "oxygen_bond_angstrom": 2.573, "share_of_its_oxygens_on_Si": 0.33, "share_of_its_oxygens_on_Hf": 0.5}, "Te": {"effective_coordination_number": 3.49, "oxygen_bond_angstrom": 1.94, "share_of_its_oxygens_on_Si": 0.58, "share_of_its_oxygens_on_Hf": 0.21}}, "Si_O_Si_bridges": 42, "oxygens_on_one_Si": 12, "O_O_bonds": 0}, "structure_from_the_learned_potentials": {"cell_angstrom": [10.5, 10.5, 30.0], "elements": "O Si O O O Si Si Si Si O O Si O O Si O O Si O O O Si O O O O O Si Si Si O O O O O Si O Si O Si O O O Si Si O O O Si Si O O Si O Si O O O O O O Si O O Si O O O O O O Si Hf O O Hf O Hf O Hf O O Hf O Hf O O O O O Hf Hf Hf O O Hf O O O Hf O Hf O Hf O O O O Hf Hf Hf Hf O Hf O O O Hf O O O O O Hf O Hf O O O O Hf O O O O Hf O O O O O Hf O O Te O O O O O O O Sr Te O O Te O O Sr Te O O Te O Te", "tags": "0001011010000111101011011110001101000101110000011001111010000110010101112222112111222211111122212211222211112211122221122121221111122111212222111111111111111111111111", "positions_angstrom": [[9.705, 2.914, 5.361], [5.353, 4.503, 6.772], [2.316, 9.972, 5.886], [5.361, 2.016, 12.445], [0.91, 6.389, 7.702], [4.738, 4.938, 14.36], [5.461, 8.9, 10.676], [0.956, 6.766, 6.102], [5.602, 3.48, 11.751], [6.154, 0.969, 7.967], [7.594, 1.298, 5.799], [10.492, 2.656, 8.511], [0.578, 3.699, 7.416], [8.552, 8.255, 10.479], [4.555, 1.165, 13.53], [0.324, 4.495, 13.096], [2.126, 9.831, 10.186], [9.18, 1.547, 6.138], [5.152, 10.469, 10.391], [6.654, 5.392, 6.392], [5.59, 4.57, 12.992], [2.465, 8.415, 10.867], [1.204, 1.643, 8.889], [0.697, 0.499, 12.922], [8.297, 3.637, 13.908], [3.544, 2.02, 14.433], [8.632, 10.346, 12.31], [7.882, 5.614, 7.398], [3.874, 9.891, 6.422], [2.011, 6.292, 8.887], [6.898, 3.295, 10.783], [6.187, 8.321, 9.392], [5.508, 2.968, 6.255], [4.337, 3.998, 10.908], [10.183, 0.298, 5.788], [0.75, 9.684, 6.351], [4.953, 0.424, 5.72], [7.81, 8.454, 8.942], [9.308, 1.839, 7.736], [3.972, 3.776, 9.321], [10.277, 0.268, 10.419], [5.487, 0.229, 14.48], [0.666, 5.363, 5.279], [6.073, 1.426, 6.402], [3.725, 6.947, 6.585], [9.153, 5.271, 6.553], [5.13, 4.514, 8.393], [2.541, 4.698, 9.243], [9.387, 3.858, 12.675], [10.303, 4.247, 6.095], [4.221, 5.457, 6.127], [9.661, 3.298, 9.745], [0.964, 0.087, 9.3], [6.465, 8.886, 11.968], [8.218, 4.009, 10.072], [3.804, 10.355, 7.986], [9.626, 2.304, 12.185], [2.442, 7.147, 5.649], [4.506, 8.368, 6.347], [0.769, 9.697, 7.984], [0.193, 8.203, 5.885], [8.13, 8.829, 11.908], [1.828, 8.446, 12.421], [7.91, 7.113, 8.048], [4.909, 0.551, 8.936], [1.695, 7.156, 10.213], [7.689, 4.542, 8.619], [4.14, 2.133, 9.171], [3.37, 6.848, 8.181], [4.052, 8.166, 11.019], [8.732, 4.763, 11.482], [9.888, 0.753, 11.883], [0.994, 6.527, 24.282], [0.985, 2.524, 22.714], [0.993, 5.05, 22.898], [4.492, 1.273, 24.295], [8.092, 0.843, 19.032], [2.683, 10.12, 19.116], [2.743, 5.376, 24.714], [1.003, 2.132, 20.653], [6.208, 6.382, 20.853], [8.04, 8.867, 19.067], [6.241, 3.936, 23.188], [6.244, 0.124, 24.721], [0.99, 1.27, 24.294], [7.99, 10.303, 22.9], [8.533, 7.945, 13.217], [2.752, 3.652, 20.965], [2.771, 8.871, 20.962], [6.235, 3.67, 21.078], [6.235, 4.907, 19.477], [4.506, 2.204, 20.587], [7.992, 6.526, 24.285], [4.488, 7.773, 22.707], [0.992, 10.305, 22.893], [9.654, 4.928, 19.311], [2.74, 2.566, 24.669], [7.987, 2.526, 22.709], [0.926, 8.807, 19.069], [9.743, 10.124, 19.497], [6.244, 7.816, 24.662], [7.991, 1.274, 24.293], [4.493, 10.301, 22.906], [2.742, 3.934, 23.193], [9.685, 3.69, 21.006], [6.291, 1.14, 20.822], [2.743, 1.109, 20.719], [7.908, 6.076, 18.98], [6.241, 9.188, 23.19], [9.741, 9.19, 23.179], [6.321, 10.19, 19.356], [2.792, 4.862, 19.301], [10.026, 4.402, 17.148], [4.492, 6.52, 24.29], [2.735, 7.819, 24.66], [9.734, 2.57, 24.671], [7.987, 7.776, 22.7], [1.039, 7.443, 20.54], [2.802, 6.343, 20.765], [9.743, 5.381, 24.712], [4.491, 5.05, 22.899], [7.885, 3.612, 19.06], [9.742, 7.821, 24.65], [4.473, 7.524, 20.571], [4.488, 2.522, 22.709], [2.74, 9.187, 23.185], [6.154, 10.272, 17.09], [7.045, 2.001, 15.849], [9.719, 6.413, 20.737], [6.268, 8.933, 21.022], [7.974, 7.508, 20.551], [9.743, 0.126, 24.71], [6.242, 5.374, 24.713], [9.727, 8.9, 21.078], [4.615, 8.802, 19.035], [8.017, 2.266, 20.57], [2.737, 0.124, 24.713], [4.867, 6.484, 14.78], [7.991, 5.053, 22.897], [0.994, 7.775, 22.696], [6.239, 2.567, 24.664], [9.74, 3.938, 23.194], [4.622, 3.529, 19.03], [1.032, 5.938, 19.053], [0.821, 3.025, 17.149], [3.022, 10.126, 17.169], [3.112, 4.707, 14.223], [0.902, 0.802, 19.008], [8.298, 9.744, 8.254], [9.746, 1.098, 20.932], [3.539, 0.058, 12.746], [4.563, 0.835, 19.048], [4.363, 1.938, 16.899], [1.938, 3.359, 13.512], [6.615, 8.461, 15.257], [1.023, 2.82, 15.024], [7.131, 0.064, 15.53], [2.521, 3.874, 17.27], [5.572, 4.055, 15.494], [4.538, 8.223, 16.75], [7.582, 3.977, 15.663], [7.721, 5.948, 15.196], [4.503, 6.058, 18.884], [6.846, 7.106, 13.962], [0.86, 3.445, 19.128], [2.009, 9.868, 13.632]]}, "structure_after_r2SCAN": {"cell_angstrom": [10.5, 10.5, 30.0], "elements": "O Si O O O Si Si Si Si O O Si O O Si O O Si O O O Si O O O O O Si Si Si O O O O O Si O Si O Si O O O Si Si O O O Si Si O O Si O Si O O O O O O Si O O Si O O O O O O Si Hf O O Hf O Hf O Hf O O Hf O Hf O O O O O Hf Hf Hf O O Hf O O O Hf O Hf O Hf O O O O Hf Hf Hf Hf O Hf O O O Hf O O O O O Hf O Hf O O O O Hf O O O O Hf O O O O O Hf O O Te O O O O O O O Sr Te O O Te O O Sr Te O O Te O Te", "tags": "0001011010000111101011011110001101000101110000011001111010000110010101112222112111222211111122212211222211112211122221122121221111122111212222111111111111111111111111", "positions_angstrom": [[9.705, 2.914, 5.361], [5.353, 4.503, 6.772], [2.316, 9.972, 5.886], [5.318, 1.894, 12.301], [0.91, 6.389, 7.702], [4.781, 4.746, 14.3], [5.46, 8.863, 10.674], [0.956, 6.766, 6.102], [5.617, 3.372, 11.675], [6.154, 0.969, 7.967], [7.594, 1.298, 5.799], [10.492, 2.656, 8.511], [0.578, 3.699, 7.416], [8.55, 8.174, 10.484], [4.562, 1.068, 13.438], [0.396, 4.429, 12.977], [2.122, 9.812, 10.192], [9.18, 1.547, 6.138], [5.142, 10.426, 10.37], [6.654, 5.392, 6.392], [5.668, 4.39, 12.959], [2.462, 8.394, 10.877], [1.204, 1.643, 8.889], [0.768, 0.45, 12.852], [8.408, 3.573, 13.919], [3.534, 1.929, 14.32], [8.695, 10.256, 12.341], [7.882, 5.614, 7.398], [3.874, 9.891, 6.422], [2.011, 6.292, 8.887], [6.913, 3.198, 10.714], [6.187, 8.25, 9.411], [5.508, 2.968, 6.255], [4.364, 3.994, 10.882], [10.183, 0.298, 5.788], [0.75, 9.684, 6.351], [4.953, 0.424, 5.72], [7.81, 8.445, 8.957], [9.308, 1.839, 7.736], [3.969, 3.771, 9.307], [10.266, 0.239, 10.394], [5.556, 0.274, 14.442], [0.666, 5.363, 5.279], [6.073, 1.426, 6.402], [3.725, 6.947, 6.585], [9.153, 5.271, 6.553], [5.13, 4.514, 8.393], [2.543, 4.691, 9.22], [9.431, 3.8, 12.643], [10.303, 4.247, 6.095], [4.221, 5.457, 6.127], [9.679, 3.309, 9.742], [0.966, 0.078, 9.301], [6.474, 8.881, 11.961], [8.216, 3.979, 10.06], [3.804, 10.355, 7.986], [9.629, 2.241, 12.154], [2.442, 7.147, 5.649], [4.506, 8.368, 6.347], [0.769, 9.697, 7.984], [0.193, 8.203, 5.885], [8.138, 8.77, 11.902], [1.826, 8.389, 12.431], [7.91, 7.113, 8.048], [4.909, 0.551, 8.936], [1.688, 7.141, 10.212], [7.689, 4.542, 8.619], [4.136, 2.126, 9.173], [3.37, 6.848, 8.181], [4.048, 8.134, 11.022], [8.698, 4.709, 11.491], [9.914, 0.694, 11.874], [1.115, 6.224, 24.069], [1.106, 2.222, 22.501], [1.115, 4.748, 22.685], [4.613, 0.97, 24.082], [8.213, 0.573, 18.829], [2.801, 9.865, 18.932], [2.864, 5.074, 24.501], [1.108, 1.856, 20.443], [6.322, 6.095, 20.643], [8.155, 8.594, 18.858], [6.362, 3.634, 22.975], [6.365, -0.178, 24.508], [1.111, 0.967, 24.081], [8.111, 10.001, 22.687], [8.53, 7.846, 13.187], [2.863, 3.368, 20.741], [2.888, 8.584, 20.746], [6.346, 3.382, 20.858], [6.35, 4.635, 19.273], [4.616, 1.935, 20.384], [8.113, 6.223, 24.072], [4.609, 7.471, 22.494], [1.113, 10.002, 22.68], [9.77, 4.652, 19.11], [2.862, 2.264, 24.456], [8.108, 2.224, 22.496], [1.048, 8.533, 18.861], [9.86, 9.848, 19.296], [6.365, 7.513, 24.449], [8.112, 0.972, 24.08], [4.614, 9.998, 22.692], [2.863, 3.632, 22.98], [9.815, 3.395, 20.789], [6.407, 0.858, 20.618], [2.851, 0.83, 20.522], [8.026, 5.802, 18.776], [6.362, 8.885, 22.977], [9.862, 8.888, 22.966], [6.436, 9.923, 19.168], [2.912, 4.594, 19.088], [10.094, 4.112, 16.941], [4.613, 6.218, 24.076], [2.856, 7.516, 24.446], [9.855, 2.268, 24.458], [8.108, 7.473, 22.487], [1.154, 7.163, 20.326], [2.92, 6.055, 20.552], [9.864, 5.079, 24.499], [4.612, 4.747, 22.686], [8.003, 3.337, 18.859], [9.863, 7.519, 24.436], [4.591, 7.243, 20.36], [4.609, 2.22, 22.496], [2.861, 8.884, 22.972], [6.26, 10.097, 16.937], [7.259, 1.857, 15.766], [9.839, 6.122, 20.526], [6.384, 8.637, 20.806], [8.092, 7.226, 20.338], [9.864, -0.176, 24.497], [6.363, 5.072, 24.5], [9.848, 8.601, 20.858], [4.722, 8.546, 18.834], [8.136, 1.981, 20.362], [2.858, -0.178, 24.5], [4.943, 6.289, 14.706], [8.112, 4.751, 22.684], [1.115, 7.473, 22.483], [6.36, 2.265, 24.45], [9.861, 3.636, 22.98], [4.725, 3.262, 18.816], [1.15, 5.673, 18.833], [0.906, 2.755, 16.938], [3.093, 9.903, 16.964], [3.15, 4.582, 14.094], [1.015, 0.539, 18.802], [8.274, 9.764, 8.339], [9.863, 0.804, 20.733], [3.56, -0.11, 12.783], [4.666, 0.571, 18.862], [4.466, 1.721, 16.74], [1.976, 3.255, 13.371], [6.528, 8.381, 15.006], [1.018, 2.689, 14.837], [7.208, -0.087, 15.386], [2.595, 3.612, 17.041], [5.604, 3.84, 15.426], [4.578, 7.989, 16.563], [7.641, 3.846, 15.642], [7.711, 5.843, 15.123], [4.617, 5.797, 18.67], [6.866, 6.941, 13.834], [0.965, 3.177, 18.904], [1.994, 9.79, 13.652]]}, "run_times": ["melt and quench of 2 cells with the learned potential PET-MAD, 64 runs (166 atoms): 2,461 to 4,590 s each on 4 vCPUs (AMD EPYC, Intel Xeon).", "r²SCAN relaxation, 128 runs (166 atoms): 135 to 1,340 s each on 16 vCPUs (AMD EPYC, Intel Xeon).", "HSE06 single point, 3 runs (166 atoms): 553 to 999 s each on 16 vCPUs (AMD EPYC, Intel Xeon)."]}